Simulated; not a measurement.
{"formula": "PtAs2", "space_group": "Pa-3", "property": "relaxed structure and ground state", "method": {"name": "revPBE", "program": "dft", "in_general": "The crystal is relaxed with density functional theory in a plane-wave PAW code, using revPBE, a GGA functional, with spin. DFT starts from a learned potential's guess (PET-MAD or PET-OMat) where that lies near the starting structure, and from the starting structure too where the guess goes far. A few collinear magnetic orders are tried wherever a moment survives, and the relaxation keeps the starting symmetry unless such an order lowers it. All this is at 0 K, for perfectly ordered crystals, without zero-point energy, spin–orbit coupling, a Hubbard U or long-range dispersion forces."}, "values": {"volume_Å3_per_atom": 18.77, "density_g_per_cm3": 10.17, "formation_energy_eV_per_atom": -0.46, "band_gap_eV": 0.0, "magnetic_order": "none"}, "structure": {"cell": {"a": 6.084}, "sites": [["Pt", "4a", 0, 0, 0], ["As", "8c", 0.3835, 0.3835, 0.3835]], "relaxed_in": "revPBE", "starting_structure": "a measured one from the Crystallography Open Database", "before_relaxation": {"space_group": "Pa-3", "cell": {"a": 5.967}, "sites": [["Pt", "4a", 0, 0, 0], ["As", "8c", 0.383, 0.383, 0.383]]}}, "measured": ["Measured at an unlisted temperature: a = 5.967 Å (Stassen and Heyding, Canadian Journal of Chemistry, 1968; COD 9012408). The relaxed volume is 6.0% larger. In the measured cell, the relaxed fractional coordinates put every atom within 0.01 Å of its measured place."], "notes_on_the_results": {"notes": ["Relaxed PtAs₂: space group Pa-3, 12 atoms in the primitive cell, 18.77 Å³ per atom, 10.17 g/cm³", "Neighbours: Pt has 6 As at 2.54 Å [PtAs₆ octahedron, angles 86 to 94°]. As has 1 As at 2.46 Å and 3 Pt at 2.54 Å.", "Formation energy: −0.460 eV per atom, from fcc Pt (space group Fm-3m) and grey As (space group R-3m).", "Magnetism: no moments. No lower state came from starting with parallel spins.", "Band gap (revPBE): none, or under 0.05 eV, as the valence and conduction bands touch or nearly do. They are at most 0.03 eV apart, and the search goes no further. The density of states at the Fermi level, averaged over about 0.1 eV, is under 0.02 per eV per atom."]}, "run_times": {"this_calculation": ["revPBE single point, 6 runs (12 atoms): from 5 s (128 k-points, light settings) to 22 s (128 k-points, spin-polarised, light settings) on 4 vCPUs, summing to 71 s.", "revPBE relaxation (12 atoms, 5×5×5 k-mesh, 5 steps): 20 s on 4 vCPUs (Intel Xeon).", "revPBE single point with band energies, 3 runs (12 atoms, 250 k-points): from 17 s (bands at 15 k-points) to 38 s (bands at 70 k-points) on 4 vCPUs (AMD EPYC), summing to 74 s.", "revPBE single point with band energies (12 atoms, 250 k-points, bands at 197 k-points): 11 s on 16 vCPUs (AMD EPYC).", "Together these used 14 vCPU-minutes."]}}